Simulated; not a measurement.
{"formula": "BaAl2(P2O7)2", "space_group": "P-1", "property": "point defect", "of": {"defect": "Al vacancy"}, "method": {"name": "r²SCAN supercell at one k-point, searched from several starting structures in PBEsol, corrected for its size, and set against HSE06's band edges", "program": "VASP 6.6.1, with our DFT code for the band edges and the permittivity, and pydefect 0.10.1 for the correction"}, "notes": ["Charges from +3 to −3 were calculated, in a supercell of 84 atoms whose images lie 9.6 Å apart. There, at one mean-value k-point, away from Γ, VASP relaxed 68 defect structures with PBEsol, and then, with r²SCAN, the best at each charge that the defect held. A relaxation stops, often at its first step in the second functional, once it is predicted to gain under 4 meV more in the first or 8 meV in the second, and that gain is counted. One that runs out of steps may have up to 50 meV left. The size correction (after Kumagai and Oba) uses a static permittivity of 5.5 to 7.7 by axis.", "Only the nearest neighbours are listed, so longer bonds may be left out.", "The remaining notes are on the crystal's structure and ground state.", "The gap in r²SCAN is typically 20 to 30% too narrow, by our tests."], "caution": "Some of these results are doubtful; see the notes after them.", "structure": {"cell": {"a": 6.041, "b": 6.088, "c": 7.778, "alpha": 96.59, "beta": 102.3, "gamma": 104.67}, "sites": [["Ba", "1a", 0, 0, 0], ["Al", "2i", 0.3775, 0.6907, 0.2293], ["P", "2i", 0.1808, 0.4648, 0.8073], ["P", "2i", 0.4881, 0.2444, 0.3372], ["O", "2i", 0.0747, 0.6762, 0.2627], ["O", "2i", 0.2259, 0.6382, 0.9772], ["O", "2i", 0.2464, 0.6144, 0.6593], ["O", "2i", 0.3238, 0.3692, 0.2371], ["O", "2i", 0.3328, 0.3001, 0.8288], ["O", "2i", 0.4293, 0.0077, 0.2225], ["O", "2i", 0.4789, 0.2409, 0.5271]], "relaxed_in": "r²SCAN", "starting_structure": "a guess, made by putting other elements into another crystal's structure, and relaxing or resizing it with learned potentials"}, "values": {"stable_charges": null, "transition_levels": null, "formation_energy_with_fermi_level_at_valence_band_top_eV": null, "formation_energy_with_fermi_level_in_mid_gap_eV": null}, "ground_state": {"method": "r²SCAN", "program": "our DFT code", "energy_above_hull_meV_per_atom": 0, "magnetic_order": "none"}, "notes_on_the_results": {"notes": ["The band edges are HSE06's, by our DFT code, 7.5 eV apart. Aligned by the mean electrostatic potential, HSE06's valence-band top lies 0.88 eV below r²SCAN's, and its conduction-band bottom 0.27 eV above r²SCAN's, whose gap is 6.32 eV with the supercell's settings. Unless it is said below, a deep level stays put while those edges move, so its depth changes by that edge's shift.", "The defect's levels aren't settled, since at a charge of +3 a run didn't finish or didn't settle.", "The study goes on without counting those runs of the defect, so none of the numbers below is settled. As the Fermi level rises through the gap, the defect's charge goes from +2 to +1, then −2, then −3. (+2/+1) lies 0.63 eV above the valence-band top and 6.85 eV below the conduction-band bottom. (+1/−2) isn't settled: at a charge of 0, a further hole may well be held like the one before it, but this method can't show by how much. The charge of +1 may not be stable at all, since the state at a charge of −1 may lie lower. (−2/−3) lies 3.81 eV above the valence-band top and 3.66 eV below the conduction-band bottom: its hole traps itself on a single O (one with 1 P neighbour). That comes from the closed shell's own orbital, counted from the band edge, which avoids the self-interaction that spreads such a carrier. This level moves with that edge, so HSE06's shift is no part of its depth.", "At a charge of −3, its 6 nearest O (at first 1.86 to 1.93 Å away) move about 0.25 Å outwards. At a charge of +1, one O atom nearby moves 1.7 Å, and then has 2 O at 1.40 to 1.54 Å, while 2 other O atoms move 1.2 to 1.3 Å. At a charge of +2, with one unpaired electron and 72% of the atoms' spin on four O, one O atom nearby moves 1.7 Å, and then has 2 O at 1.39 to 1.53 Å, while 2 other O atoms move 1.2 Å. At a charge of −2 the defect has the trapped hole. 79% of its orbital is on one O, with 12% on another O nearby. The first O's bond to P, of 1.45 Å, lengthens by 0.09 Å.", "Formation energy, not settled: 3.39 eV with the Fermi level in mid-gap (5.45 eV at the valence-band top and −7.75 eV at the conduction-band bottom), under the conditions of growth that favour the defect most, with a chemical potential, counted from the element at 0 K, of −7.88 eV for Al, in equilibrium with O₂ gas at 1000 K and 1 bar, solid BaP₂O₆ from the Materials Project and solid AlP₃O₉ from the Materials Project. Under the conditions that favour it least, it costs 4.40 eV more. Where the energy is below zero, the defect would form until it had moved the Fermi level.", "At a charge of −2 the defect can capture an electron from the conduction-band bottom, which frees 3.66 eV. Its luminescence isn't settled, since its levels aren't, so these numbers are only for information. The atoms then move, by 2.1 amu^½ Å in mass-weighted distance, and give 1.40 eV to phonons, so the emission peaks at 2.26 eV. Of that relaxation, 0.38 eV is the correction for the cell's size, mostly for the ions' polarisation beyond it. The motion and its forces are only those within the cell. By the forces that set off that motion, the phonons' mean energy is 104 meV, and so the Huang–Rhys factor is 13. That makes the band 0.90 eV wide at half its height in the cold, and 0.91 eV at 300 K. The two states' parabolas cross 0.92 eV up, which is the classical barrier to capture without light. Any error in HSE06's gap passes into these energies.", "At a charge of +3, +2 and −1 at least one starting structure didn't settle, or rearranged the whole cell, and is left out. At a charge of −1 or above, the vacancy's holes can bond the anions around it in many ways. So further starting structures brought those anions together, or moved one towards the empty site. The most promising new structures, if any, were also relaxed in r²SCAN, and count where it finds them clearly lower. A still lower one isn't ruled out.", "These further numbers aren't settled. States at a charge of 0 and −1 aren't counted, since this method can't put a further, loosely held hole on the same footing as the trapped first one. If they are counted, then by r²SCAN's own states, at +3, +2, +1, 0, −1, −2 and −3, without the trapped one, (+1/0) lies 1.42 eV above the valence-band top, (0/−1) lies 1.79 eV above the valence-band top and (−1/−2) lies 2.38 eV above the valence-band top."], "on_the_method": {"known_error": "This sort of defect wasn't checked systematically, but donors' levels deeper than 0.1 eV were 0.4 eV from measured ones on average, and anion vacancies' 0.6 eV; formation energies were 0.5 eV off for Schottky and Frenkel pairs, nearly all in halides, and a like calculation of neutral oxygen vacancies was 0.8 eV off."}}, "run_times": {"this_property": ["Our DFT code, r²SCAN single point (21 atoms, 45 k-points): 14 s on 4 vCPUs (AMD EPYC).", "Our DFT code, HSE06 single point with band energies (21 atoms, 18 k-points, bands at 2 k-points): 75 s on 16 vCPUs (AMD EPYC).", "Our DFT code, r²SCAN single point with band energies (21 atoms, 80 k-points, bands at 4 k-points): 8 s on 16 vCPUs (AMD EPYC).", "Our DFT code, r²SCAN DFPT Γ-point phonons, permittivity and Born charges with their ground state (21 atoms, 45 k-points, further k-points of its own for the field's response): 46 s on 16 vCPUs (AMD EPYC).", "pydefect, finite-size charge corrections, 84 runs: 2 to 5 s each on 4 vCPUs, summing to 3.7 min.", "Its runs, timed or not, include those on the perfect crystal, and any on an element, but not those behind its hull of competing phases."]}}